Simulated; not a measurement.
{"formula": "La2PtCu3Ga4", "space_group": "P-4m2", "property": "electric field gradients and quadrupole couplings", "method": {"name": "r²SCAN", "program": "dft", "known_error": "These runs use's own PAW data, which differ from the ground state's."}, "notes": ["The gradients are for atoms at rest. Vzz is the tensor's principal value of largest size. A coupling is the size of eQVzz/h, for the isotope's tabulated quadrupole moment Q (Stone, IAEA, INDC(NDS)-0833, 2021). A site's number counts its element's sites in the structure's order.", "Spin–orbit coupling is left out, which can move the gradients at and beside Pt. In our tests it moved some heavy elements' by next to nothing, and Bi's in Bi₂Se₃ by over half.", "We haven't compared a gradient at Pt with measurement, so the known error doesn't cover it."], "caution": "Some of these results are doubtful; see the notes after them.", "structure": {"cell": {"a": 4.283, "c": 10.14}, "sites": [["La", "2g", 0, 0.5, 0.2517], ["Pt", "1a", 0, 0, 0], ["Cu", "1b", 0.5, 0.5, 0], ["Cu", "2g", 0, 0.5, 0.6268], ["Ga", "1c", 0.5, 0.5, 0.5], ["Ga", "1d", 0, 0, 0.5], ["Ga", "2g", 0, 0.5, 0.8697]], "relaxed_in": "r²SCAN", "starting_structure": "a calculated one from the Alexandria database"}, "values": {"sites": {"La": {"Vzz_1e21_V_per_m2": 2.99, "asymmetry": 0.62, "isotope": "139La", "quadrupole_coupling_size_MHz": 14.9, "highest_NQR_line_MHz": 3.06}, "Pt": {"Vzz_1e21_V_per_m2": -2.32, "asymmetry": 0.0, "Vzz_axis": "along c"}, "Cu1": {"Vzz_1e21_V_per_m2": 0.89, "asymmetry": 0.0, "isotope": "63Cu", "quadrupole_coupling_size_MHz": 4.73, "highest_NQR_line_MHz": 2.36}, "Cu2": {"Vzz_1e21_V_per_m2": null}, "Ga1": {"Vzz_1e21_V_per_m2": -5.44, "asymmetry": 0.0, "isotope": "69Ga", "quadrupole_coupling_size_MHz": 22.5, "highest_NQR_line_MHz": 11.3}, "Ga2": {"Vzz_1e21_V_per_m2": -5.4, "asymmetry": 0.0, "isotope": "69Ga", "quadrupole_coupling_size_MHz": 22.3, "highest_NQR_line_MHz": 11.2}, "Ga3": {"Vzz_1e21_V_per_m2": 2.01, "asymmetry": 0.81, "isotope": "69Ga", "quadrupole_coupling_size_MHz": 8.29, "highest_NQR_line_MHz": 4.58}}}, "ground_state": {"method": "r²SCAN", "program": "dft", "energy_above_hull_meV_per_atom": 33, "magnetic_order": "none"}, "notes_on_the_results": {"notes": ["In 10²¹ V/m², Vzz comes out as −0.33 (asymmetry 0.60) at Cu2. That isn't given as a value, since it changes much with the k-points.", "By Löwdin's projections in the DFT code, Pt's d orbitals hold 9.00 electrons, and dxy + dx²−y² − (dxz + dyz)/2 − dz² is −0.02, with z along the axis of Vzz. These counts move charge from anions to cations, so they compare only between sites with like neighbours, and to about 0.03 electron. A positive imbalance makes Vzz more positive, but uneven p orbitals, which aren't counted, often outweigh it.", "The gradient at Pt is what is left of large parts that cancel.", "At La, Cu1, Ga1, Ga2 and Ga3, a coarser mesh of k-points may change the gradient by up to a quarter, or by 0.04 × 10²¹ V/m² where it is small.", "Where the asymmetry is near 1, Vzz's sign and axis say little."]}, "run_times": {"this_property": ["r²SCAN single point with electric field gradients (10 atoms, 2,250 k-points): 4.5 min on 4 vCPUs (Intel Xeon).", "r²SCAN single point with electric field gradients on a coarser k-mesh as a check (10 atoms, 968 k-points): 93 s on 4 vCPUs (Intel Xeon).", "r²SCAN single point (10 atoms, 486 k-points): 77 s on 4 vCPUs (Intel Xeon).", "Together these used 30 vCPU-minutes."]}}